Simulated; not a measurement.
{"formula": "Ti3ON3", "space_group": "I-43m", "property": "Bader charges", "method": {"name": "r²SCAN, with Bader's analysis of the density", "program": "our DFT code", "known_error": "In our tests on over 100 crystals, our DFT code's and VASP's mean charges of an element differed by 0.01 e in the median, and by about 0.3 e at most, in perchlorates, where our DFT code's match a calculation with all the electrons."}, "notes": ["A Bader charge is not an oxidation state: in a salt it's usually smaller, and in an alloy it also counts how the atoms share the space.", "Our own script averages the atoms' charges, and gives any maximum of the density on a bond between two like atoms of a non-metal or metalloid to those atoms.", "Electrons between the atoms, as in an electride, count as an atom's unless the density has a maximum there."], "structure": {"cell": {"a": 8.417}, "sites": [["Ti", "24g", 0.1215, 0.1215, 0.3714], ["O", "8c", 0.1445, 0.1445, 0.1445], ["N", "24g", 0.1233, 0.1233, 0.6137]], "relaxed_in": "r²SCAN", "starting_structure": "a calculated one from the Alexandria database"}, "values": {"mean_charges_e": {"Ti": 2.04, "O": -1.19, "N": -1.64}, "mean_basin_volumes_Å3": {"Ti": 7.4, "O": 14.4, "N": 12.7}}, "ground_state": {"method": "r²SCAN", "program": "our DFT code", "energy_above_hull_meV_per_atom": 58, "magnetic_order": "none"}, "notes_on_the_results": {"notes": ["The remaining notes are on the crystal's structure and ground state.", "The ground state's Fermi level lies about 1.4 eV above a gap of about 0.4 eV, with 4 electrons between them for every 28 atoms."]}, "run_times": {"this_property": ["Our DFT code, r²SCAN single point with Bader charges (28 atoms, 7×7×7 k-mesh): 14 s on 16 vCPUs (AMD EPYC)."]}}